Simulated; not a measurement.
{"formula": "Sr2Pt3Ga5", "space_group": "Ibam", "property": "orbital make-up of the electronic states", "method": {"name": "r²SCAN, with Löwdin's projections of the states", "program": "our DFT code", "known_error": "In our tests on 61 crystals, our DFT code and VASP agreed within 0.05 eV on a centre and 1 point on a share nine times in ten, but another choice of orbitals often changes a share by 10 to 60% of itself, and typically moves a centre by 0.1 eV, or by 0.3 for an early metal's d and 0.7 for a metal's p."}, "notes": ["Our DFT code projects the states on free atoms' orbitals, made orthogonal by Löwdin's method, and our own script averages over energy, so counts and shares are approximate.", "A shell's centre is the mean energy of the middle 80% of its filled states, over all its element's atoms, and its marks are the means around their 10% and 90% points. Its count includes its share of the bonds, so a formally empty shell has one too.", "Energies are from the Fermi level, and states are counted down to −12 eV, or −17 for Ga 4s and Ga 4p. A shell may have gaps between its marks, so its centre is a mean and needn't be a level. Weight in a distant band can pull a mark far out, and the centre too.", "Densities of states are of both spins, and are converged to about 5%, except beside narrow peaks and in dips. Those at the Fermi level are averaged over about 0.1 eV, so beside a steep edge they take in its tail.", "The rest of the states lies in shells that aren't named, such as most elements' outer s, or in no orbital, as between the atoms. Most metals' empty p shells aren't projected on, so their neighbours' counts and shares take in part of that weight.", "The empty d shell of Sr is projected on for the shares, and not for the counts.", "The d shell of Sr is wide enough to take in part of the neighbours' states, so its weight at the Fermi level can be too high.", "These states are calculated without spin–orbit coupling, which would split Pt 5d."], "structure": {"cell": {"a": 10.411, "b": 12.66, "c": 5.965}, "sites": [["Sr", "8j", 0.2299, 0.3663, 0], ["Pt", "4a", 0, 0, 0.25], ["Pt", "8j", 0.1034, 0.6399, 0], ["Ga", "4b", 0.5, 0, 0.25], ["Ga", "8g", 0, 0.2176, 0.25], ["Ga", "8j", 0.1578, 0.1016, 0]], "relaxed_in": "r²SCAN", "starting_structure": "a calculated one from the Alexandria database"}, "values": {"filled_shells": {"Pt 5d": {"electrons_per_atom": 9.0, "centre_eV": -3.54, "lower_mark_eV": -5.1, "upper_mark_eV": -2.1}, "Ga 4s": {"electrons_per_atom": 1.2, "centre_eV": -6.49, "lower_mark_eV": -9.3, "upper_mark_eV": -1.7}, "Ga 4p": {"electrons_per_atom": 2.3, "centre_eV": -3.17, "lower_mark_eV": -7.3, "upper_mark_eV": -0.5}}, "states_at_the_fermi_level_per_eV_per_atom": 0.35, "mean_states_per_eV_per_atom_in_ranges_from_the_fermi_level": {"−1.5 to 0 eV": 0.43, "−0.3 to 0 eV": 0.36, "0 to 0.3 eV": 0.36, "0 to 1.5 eV": 0.35}, "shares_at_the_fermi_level_percent": {"Ga 4p": 47, "Sr 4d": 20, "Pt 5d": 19, "Ga 4s": 7, "the rest": 7}, "states_at_the_fermi_level_per_eV_per_atom_of_its_element": {"Sr 4d": 0.35, "Pt 5d": 0.21, "Ga 4s": 0.047, "Ga 4p": 0.33}}, "ground_state": {"method": "r²SCAN", "program": "our DFT code", "energy_above_hull_meV_per_atom": 0, "magnetic_order": "none"}, "notes_on_the_results": {"notes": ["Within 1.5 eV of the Fermi level the density of states, per eV and atom and averaged over about 0.1 eV, is highest (0.54) at −0.90 eV. Within 1.5 eV of the Fermi level it is lowest (0.28) at +1.15 eV."]}, "run_times": {"this_property": ["Our DFT code, r²SCAN single point with density of states, 2 runs (20 atoms, 7×7×7 k-mesh, 13×13×13 k-mesh for the density of states): 2.2 to 2.6 min each on 16 vCPUs (AMD EPYC).", "Of these, the runs added for the analysis of the shells (methods run: r²SCAN) used 35 vCPU-minutes.", "Of these, the runs added for the analysis of the Fermi level (methods run: r²SCAN) used 42 vCPU-minutes.", "A calculation may also rest on runs that weren't added for it."]}}